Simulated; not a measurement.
{"film": "amorphous InGaZnO₄ (cooled at 270 K/ps)", "defect": "one added H", "method": "Plane-wave PAW DFT in VASP 6.6.1, with the potentials In_d, Ga_d_GW, Zn, O and H, at 450 eV, in a periodic amorphous cell of about 72 metal atoms, made self-consistent at the one k-point (¼, ¼, ¼). Each run begins with a rough one in PBEsol, which in a charged cell gives a BRMIX warning, as it starts from neutral atoms. Every run is a single point at a structure that r²SCAN relaxed in our DFT code, in a cell that a learned potential had quenched. A defect's structure is a minimum from a search about one site. It needn't be the lowest there, nor its charge the stable one. The cell has one defect for about 100 O, and a uniform background cancels any charge. Its O are matched to the perfect film's by the least movement, which also names any vacant site, and a distance from the defect is from the nearest of that site and its H. r²SCAN and LAK are meta-GGAs, and HSE06 is a screened hybrid. A quadrupole coupling, as NMR sees it, is C_Q = eQV_zz/h, where V_zz is the largest principal value in size of the electric field gradient at the nucleus, with the atoms at rest and no spin. η is that tensor's asymmetry, from 0 to 1, and near 1 the sign of C_Q means little. Q is 2.85783 for ²H, −25.58 for ¹⁷O, 772 for ¹¹⁵In, 107 for ⁷¹Ga and 122 for ⁶⁷Zn, in mb (Pyykkö, Mol. Phys. 116, 1328, 2018), the last good to 8%. The cores are frozen, so their polarisation is left out. The atoms described are any H, any hydroxyl's O, the nearest metal to any H on metal and, where electrons are trapped, the nearby metal or pair of metals whose spheres gain most s electrons in r²SCAN. Beside an H, those must also match the metals that hold the electrons in our DFT code. If that leaves no O or no metal, the most changed one is added, which is that within 4 Å whose 1s level the defect moves most, up or down. In, Ga and Zn count as bonded to O within 2.65, 2.35 and 2.5 Å, and to H within 2.45, 2.2 and 2.25, and H to O within 1.3.", "film's_making": "The film is modelled by 8 cubic, periodic and stoichiometric cells of 168 atoms, with no surface and no hydrogen of their own. A learned potential cooled each from a melt, at 270 K/ps from 1,900 to 700 K, at no pressure. r²SCAN relaxed the cells to zero pressure, though a cube keeps a shear stress of about 1 GPa, and aged them: it put a vacancy (neutral, and +2) or a proton at each O, or a hydride beside each metal atom, relaxed, undid that and relaxed again, and kept any form that was over 0.04 eV lower with no O–O or metal–metal bond. A wider search can still find lower ones. A sputtered or ALD film isn't made so, and its structure may differ.", "known_errors": "Against PySCF's r²SCAN with all electrons in 11 small molecules, the gradients at In, Ga and Zn were on average 10 to 12% too small with the usual potentials, and 2 to 4% with semicore ones, which free the next s and p shells. With either they were about 4% too small at O, and 3% too large at H. In four cells of amorphous InGaZnO₄, semicore potentials raised In's by 10%, Ga's by 9% and Zn's by 4%. No value here is corrected for that. In five defects' cells with the usual potentials, a cutoff of 600 eV or four k-points moved an element's in r²SCAN by under 1% on average. No larger cell was tried, and no second code has repeated a film.", "lab_check": "Against seven measured couplings of Zn, Ga and O in crystalline oxides and hydroxides, r²SCAN's median miss was 20%, which misses our bar of 15%, LAK's 20% and HSE06's 18%. r²SCAN's were 20 to 26% too small at three Ga, 43% at the one Zn, and up to 17% too large at three O. With semicore potentials, which we tried afterwards, its median miss was 18%. We found none at In or H, or in a film.", "series": "Quadrupole couplings: added H atoms in amorphous InGaZnO₄ (cooled at 270 K/ps)", "cell": {"name": "cell 5, site 112", "atoms_with_no_defect": "In24 Ga24 Zn24 O96", "side_Å": 12.91, "film's_density_g/cm³": 5.75}, "charge": "−1", "hydrogen_is": "a hydroxyl", "atoms_within_4_Å_of_the_defect_or_described_below,_by_their_numbers_in_this_cell,_xyz_in_Å": "H 168: 0.00 0.00 0.00; O 74: 0.09 -0.74 0.62; Ga 34: -1.12 -2.09 0.04; O 81: -1.32 1.81 1.12; O 90: 2.28 1.18 0.07; In 2: -0.29 0.48 2.53; In 8: 2.26 -0.67 -1.10; O 112: -2.37 -0.87 -0.67; Zn 66: 0.73 0.59 -2.85; O 160: 0.07 2.64 -1.68; Ga 38: -1.28 2.92 -0.48; In 13: -3.07 0.56 0.82; Ga 39: -2.39 0.30 -2.23; O 116: -2.30 -0.55 2.49; O 78: -2.76 1.76 -1.15; Zn 67: 1.91 2.73 -1.05; O 118: -0.94 -3.14 -1.40; O 153: 1.04 -0.83 3.38; O 129: 0.97 2.33 2.63; O 110: 0.92 -3.32 1.18; O 79: -1.11 0.55 -3.43; Ga 35: 2.47 2.21 1.57; Zn 62: 1.96 -2.18 2.38; O 80: 2.01 -2.86 -1.50; O 97: -1.93 -3.12 1.38", "about_this_form": ["In r²SCAN this form's highest filled level lies over the conduction edge or within 0.3 eV of it, so in a larger cell the band may take its electrons.", "The perfect film here is a lower form of the cell, to which the search for this defect led.", "Its H is bonded as at charge +1, and metals nearby trap the two further electrons. Except in Ga-rich films with no In, such forms nearly always lie over their site's form at +1 in HSE06, even with the Fermi level at the conduction edge.", "The film doesn't go back once this defect is undone, so its changes include a lasting rearrangement."], "nuclei": [{"nucleus": "²H of atom 168", "is": "a hydroxyl's H", "neighbours_(and_how_many_O_each_metal_has)": "nearest O at 0.971 and 2.51 Å; its O has Ga at 1.90 Å (4 O), In at 2.30 Å (6 O)", "C_Q_MHz": {"r²SCAN": 0.283, "LAK": 0.283, "HSE06": 0.284}, "η": {"r²SCAN": 0.04, "LAK": 0.04, "HSE06": 0.04}}, {"nucleus": "¹⁷O of atom 74", "is": "a hydroxyl's O", "neighbours_(and_how_many_O_each_metal_has)": "Ga at 1.90 Å (4 O), In at 2.30 Å (6 O); H at 0.971 Å", "from_the_defect_Å": 0.97, "in_the_perfect_film": "Ga at 1.86 Å (4 O), In at 2.25 Å (6 O), In at 2.32 Å (6 O)", "moved_from_there_Å": 0.34, "in_the_perfect_film_in_r²SCAN": {"C_Q_MHz": 5.43, "η": 0.34}, "C_Q_MHz": {"r²SCAN": -6.23, "LAK": -6.51, "HSE06": -6.17}, "η": {"r²SCAN": 0.79, "LAK": 0.73, "HSE06": 0.83}}, {"nucleus": "¹¹⁵In of atom 8", "is": "a metal with a share of the trapped electrons", "neighbours": "O at 2.10, 2.19 and 2.23 Å; nearest metal Zn at 2.65 Å", "from_the_defect_Å": 2.6, "in_the_perfect_film": "O at 2.12, 2.13, 2.18, 2.23, 2.25 and 2.48 Å; nearest metal Zn at 3.23 Å", "moved_from_there_Å": 0.38, "s_electrons_gained_in_r²SCAN": 0.22, "in_the_perfect_film_in_r²SCAN": {"C_Q_MHz": 214, "η": 0.44}, "C_Q_MHz": {"r²SCAN": 292, "LAK": 289, "HSE06": 311}, "η": {"r²SCAN": 0.68, "LAK": 0.73, "HSE06": 0.71}}], "other_atoms_within_4_Å": {"columns": "the atom (and its neighbours), its distance from the defect in Å, C_Q in MHz in the perfect film in r²SCAN, the same here in r²SCAN, LAK and HSE06, and η here in r²SCAN", "rows": ["Ga 34 (4 O) 2.37 -16.9 18.1 18.2 18.6 0.82", "O 81 (In2GaZn) 2.51 2.55 3.04 2.79 3.28 0.91", "O 90 (InGaZn) 2.57 5.74 5.01 4.68 5.12 0.46", "In 2 (6 O) 2.59 -290 -186 -186 -197 0.45", "O 112 (In2Ga2) 2.62 -2.68 -2.76 -2.64 -2.81 0.39", "Zn 66 (4 O) 3.00 27.2 19.5 19.7 19.7 0.22", "O 160 (InGaZn2, was GaZn2) 3.12 -4.24 -3.63 -3.45 -3.88 0.72", "Ga 38 (5 O) 3.22 -16.2 -13.8 -14.0 -14.7 0.81", "In 13 (6 O) 3.22 158 139 138 144 0.43", "Ga 39 (4 O) 3.28 27.2 28.3 28.4 29.6 0.56", "O 116 (In2GaZn) 3.44 2.67 3.06 2.90 3.20 0.88", "O 78 (In2Ga2) 3.47 -2.81 -2.75 -2.57 -2.85 1.00", "Zn 67 (4 O, was 5 O) 3.49 30.5 35.0 35.6 35.4 0.36", "O 118 (InGaZn) 3.56 5.34 4.27 3.92 4.49 0.52", "O 153 (In2Zn) 3.64 4.84 4.70 4.21 5.01 0.40", "O 129 (InGaZn2) 3.64 4.36 3.61 3.45 3.71 0.61", "O 110 (InGaZn) 3.64 4.99 -3.94 -3.80 -4.05 0.94", "O 79 (GaZn2) 3.64 -4.52 -4.36 -4.07 -4.59 0.82", "Ga 35 (4 O) 3.67 -14.4 -10.0 -10.0 -10.9 0.89", "Zn 62 (4 O) 3.77 -26.6 18.3 18.6 18.7 0.47", "O 80 (In2Ga) 3.80 4.28 4.51 4.18 4.74 0.57", "O 97 (InGa2Zn) 3.92 -2.66 -2.60 -2.50 -2.68 0.60"]}, "run_times": ["r²SCAN ground state, with core levels and field gradients, in VASP, 2 runs (168 to 169 atoms): 856 to 888 s each on 16 vCPUs (AMD EPYC, Intel Xeon).", "LAK ground state, with core levels and field gradients, in VASP (169 atoms): 814 s on 16 vCPUs (Intel Xeon).", "HSE06 ground state, with core levels and field gradients, in VASP (169 atoms): 3,463 s on 16 vCPUs (AMD EPYC)."]}